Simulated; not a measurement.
{"series": "Mo adatoms at steps of Au", "what_changes": "the step", "about": "These values are gathered from the members' own records, and the series may have further members that aren't given here. A pair of members is compared in the methods that have both. The methods disagree on it if two put it in opposite orders, each by more than any stated margin, and it's otherwise too close to tell if one is within that margin. Signs are counted likewise. A percentage is null where the mean size is within the margin. Agreement between methods doesn't show that they're right.", "quantities": [{"quantity": "barrier for hopping along the step's foot, in eV", "methods_and_checks": ["Plane-wave PAW in the DFT code. Sites and paths were searched on a learned potential that was corrected to each member's first method, and were converged in every semilocal one, while any hybrid's values are single points. The steps lie only four to six rows apart, and wider terraces weren't tried. That, the slab's thinness and its k-mesh can each move a small value by a large part of itself. A barrier for hopping is the highest saddle on the lowest route that was found from the adatom's lowest site to a copy of it, less that site's energy. Against 5 measured barriers along steps, r²SCAN+rVV10's median error is 35% (0.27 eV), and against 10 measured Ehrlich–Schwoebel barriers it is 0.15 eV (120% of their mean size), with 0.68 eV the worst. PBEsol's are 39% and 136%, and RPBE's 30% and 98%. Always guessing the median measured value would err by 18% and 0.05 eV (44%), so both miss our marks. It was noticed afterwards that one measured descent probably counts from a trap at the step's brink. Counted so, r²SCAN+rVV10's median error falls to 0.10 eV (85%), which still misses. Real steps have kinks, at which descent can be easier."], "members": [{"member": "a B step (with a triangular microfacet) of Au(111)", "note": "Its own record lists a doubt, and the adatom is only metastable on the surface.", "r²SCAN+rVV10": 0.413, "PBEsol": 0.519}, {"member": "a close-packed step of Au(100)", "note": "Its own record lists a doubt, and the adatom is only metastable on the surface.", "r²SCAN+rVV10": 0.454, "PBEsol": 0.605, "RPBE": 0.44}, {"member": "an A step (with a square microfacet) of Au(111)", "note": "Its own record lists a doubt, and the adatom is only metastable on the surface.", "r²SCAN+rVV10": 0.48, "PBEsol": 0.645, "RPBE": 0.503}], "agreement": {"margin": 0.02, "all methods": {"on_each_member's_sign": {"agree": 3, "disagree": 0}, "on_each_pair's_order": {"agree": 3, "disagree": 0}}, "PBEsol against r²SCAN+rVV10": {"on_each_member's_sign": {"agree": 3, "disagree": 0}, "on_each_pair's_order": {"agree": 3, "disagree": 0}, "mean_difference": 0.141, "mean_absolute_difference_as_percent_of_the_mean_size": 31.3, "mean_absolute_difference_in_changes_between_members_as_percent_of_their_mean_size": 88.1}, "RPBE against r²SCAN+rVV10": {"on_each_member's_sign": {"agree": 2, "disagree": 0}, "on_each_pair's_order": {"agree": 1, "disagree": 0}, "mean_difference": 0.0045, "mean_absolute_difference_as_percent_of_the_mean_size": 4.0, "mean_absolute_difference_in_changes_between_members_as_percent_of_their_mean_size": 142.3}}}, {"quantity": "Ehrlich–Schwoebel barrier, by a hop, in eV", "methods_and_checks": ["Plane-wave PAW in the DFT code. Sites and paths were searched on a learned potential that was corrected to each member's first method, and were converged in every semilocal one, while any hybrid's values are single points. The steps lie only four to six rows apart, and wider terraces weren't tried. That, the slab's thinness and its k-mesh can each move a small value by a large part of itself. An Ehrlich–Schwoebel barrier is the descent's saddle less that of the terrace's hop. Against 5 measured barriers along steps, r²SCAN+rVV10's median error is 35% (0.27 eV), and against 10 measured Ehrlich–Schwoebel barriers it is 0.15 eV (120% of their mean size), with 0.68 eV the worst. PBEsol's are 39% and 136%, and RPBE's 30% and 98%. Always guessing the median measured value would err by 18% and 0.05 eV (44%), so both miss our marks. It was noticed afterwards that one measured descent probably counts from a trap at the step's brink. Counted so, r²SCAN+rVV10's median error falls to 0.10 eV (85%), which still misses. Real steps have kinks, at which descent can be easier."], "members": [{"member": "a B step (with a triangular microfacet) of Au(111)", "note": "Its own record lists a doubt, and the adatom is only metastable on the surface.", "r²SCAN+rVV10": 0.341, "PBEsol": 0.382}, {"member": "an A step (with a square microfacet) of Au(111)", "note": "Its own record lists a doubt, and the adatom is only metastable on the surface.", "r²SCAN+rVV10": 0.326, "PBEsol": 0.388, "RPBE": 0.269}], "agreement": {"margin": 0.02, "all methods": {"on_each_member's_sign": {"agree": 2, "disagree": 0}, "on_each_pair's_order": {"agree": 0, "disagree": 0, "too_close_to_tell": 1}}, "PBEsol against r²SCAN+rVV10": {"on_each_member's_sign": {"agree": 2, "disagree": 0}, "on_each_pair's_order": {"agree": 0, "disagree": 0, "too_close_to_tell": 1}, "mean_difference": 0.0515, "mean_absolute_difference_as_percent_of_the_mean_size": 15.4, "mean_absolute_difference_in_changes_between_members_as_percent_of_their_mean_size": null}}}, {"quantity": "Ehrlich–Schwoebel barrier, by exchange, in eV", "methods_and_checks": ["Plane-wave PAW in the DFT code. Sites and paths were searched on a learned potential that was corrected to each member's first method, and were converged in every semilocal one, while any hybrid's values are single points. The steps lie only four to six rows apart, and wider terraces weren't tried. That, the slab's thinness and its k-mesh can each move a small value by a large part of itself. An Ehrlich–Schwoebel barrier is the descent's saddle less that of the terrace's hop. Against 5 measured barriers along steps, r²SCAN+rVV10's median error is 35% (0.27 eV), and against 10 measured Ehrlich–Schwoebel barriers it is 0.15 eV (120% of their mean size), with 0.68 eV the worst. PBEsol's are 39% and 136%, and RPBE's 30% and 98%. Always guessing the median measured value would err by 18% and 0.05 eV (44%), so both miss our marks. It was noticed afterwards that one measured descent probably counts from a trap at the step's brink. Counted so, r²SCAN+rVV10's median error falls to 0.10 eV (85%), which still misses. Real steps have kinks, at which descent can be easier."], "members": [{"member": "a B step (with a triangular microfacet) of Au(111)", "note": "Its own record lists a doubt, and the adatom is only metastable on the surface.", "r²SCAN+rVV10": -0.007, "PBEsol": -0.126}, {"member": "an A step (with a square microfacet) of Au(111)", "note": "Its own record lists a doubt, and the adatom is only metastable on the surface.", "r²SCAN+rVV10": -0.035, "PBEsol": -0.16, "RPBE": -0.154}], "agreement": {"margin": 0.02, "all methods": {"on_each_member's_sign": {"agree": 1, "disagree": 0, "too_close_to_tell": 1}, "on_each_pair's_order": {"agree": 1, "disagree": 0}}, "PBEsol against r²SCAN+rVV10": {"on_each_member's_sign": {"agree": 1, "disagree": 0, "too_close_to_tell": 1}, "on_each_pair's_order": {"agree": 1, "disagree": 0}, "mean_difference": -0.122, "mean_absolute_difference_as_percent_of_the_mean_size": 581.0, "mean_absolute_difference_in_changes_between_members_as_percent_of_their_mean_size": 21.4}}}, {"quantity": "energy at the step's foot, from the terrace, in eV", "methods_and_checks": ["Plane-wave PAW in the DFT code. Sites and paths were searched on a learned potential that was corrected to each member's first method, and were converged in every semilocal one, while any hybrid's values are single points. The steps lie only four to six rows apart, and wider terraces weren't tried. That, the slab's thinness and its k-mesh can each move a small value by a large part of itself. It is negative where the step's foot binds the adatom more strongly than the terrace does. It wasn't checked against measurements."], "members": [{"member": "a B step (with a triangular microfacet) of Au(111)", "note": "Its own record lists a doubt, and the adatom is only metastable on the surface.", "r²SCAN+rVV10": -0.873, "PBEsol": -1.063}, {"member": "an A step (with a square microfacet) of Au(111)", "note": "Its own record lists a doubt, and the adatom is only metastable on the surface.", "r²SCAN+rVV10": -0.968, "PBEsol": -1.16, "RPBE": -0.839}], "agreement": {"margin": 0.02, "all methods": {"on_each_member's_sign": {"agree": 2, "disagree": 0}, "on_each_pair's_order": {"agree": 1, "disagree": 0}}, "PBEsol against r²SCAN+rVV10": {"on_each_member's_sign": {"agree": 2, "disagree": 0}, "on_each_pair's_order": {"agree": 1, "disagree": 0}, "mean_difference": -0.191, "mean_absolute_difference_as_percent_of_the_mean_size": 20.7, "mean_absolute_difference_in_changes_between_members_as_percent_of_their_mean_size": 2.1}}}, {"quantity": "adsorption energy at the step's foot, in eV", "methods_and_checks": ["Plane-wave PAW in the DFT code. Sites and paths were searched on a learned potential that was corrected to each member's first method, and were converged in every semilocal one, while any hybrid's values are single points. The steps lie only four to six rows apart, and wider terraces weren't tried. That, the slab's thinness and its k-mesh can each move a small value by a large part of itself. An adsorption energy is from the clean slab and the free atom, and is negative where the atom binds. Against 26 measured adsorption energies of metal atoms, nearly all on metals, r²SCAN+rVV10's median error is 26% (0.53 eV; always guessing the measured median gives 15%), and it binds too strongly in 21. That misses our mark of 10%."], "members": [{"member": "a B step (with a triangular microfacet) of Au(111)", "note": "Its own record lists a doubt, and the adatom is only metastable on the surface.", "r²SCAN+rVV10": -3.439, "PBEsol": -3.997}, {"member": "a close-packed step of Au(100)", "note": "Its own record lists a doubt, and the adatom is only metastable on the surface.", "r²SCAN+rVV10": -3.446, "PBEsol": -4.006, "RPBE": -2.821}, {"member": "an A step (with a square microfacet) of Au(111)", "note": "Its own record lists a doubt, and the adatom is only metastable on the surface.", "r²SCAN+rVV10": -3.487, "PBEsol": -4.038, "RPBE": -2.887}], "agreement": {"margin": 0.02, "all methods": {"on_each_member's_sign": {"agree": 3, "disagree": 0}, "on_each_pair's_order": {"agree": 2, "disagree": 0, "too_close_to_tell": 1}}, "PBEsol against r²SCAN+rVV10": {"on_each_member's_sign": {"agree": 3, "disagree": 0}, "on_each_pair's_order": {"agree": 2, "disagree": 0, "too_close_to_tell": 1}, "mean_difference": -0.556, "mean_absolute_difference_as_percent_of_the_mean_size": 16.1, "mean_absolute_difference_in_changes_between_members_as_percent_of_their_mean_size": 18.7}, "RPBE against r²SCAN+rVV10": {"on_each_member's_sign": {"agree": 2, "disagree": 0}, "on_each_pair's_order": {"agree": 1, "disagree": 0}, "mean_difference": 0.613, "mean_absolute_difference_as_percent_of_the_mean_size": 17.7, "mean_absolute_difference_in_changes_between_members_as_percent_of_their_mean_size": 61.0}}}]}